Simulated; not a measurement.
{"material": "Mo(110) on YTaO₄(010) (M′-fergusonite structure)", "family": "metal films on oxides and halides", "design": {"metal": "Mo(110)", "substrate": "YTaO4(010)"}, "interface": "Mo(110) on YTaO₄(010) (M′-fergusonite structure)", "metal_structure": "bcc", "model": "A clean film on a clean face, at 0 K. It is strained to a common cell with at least six of its atoms to a layer, and never to a smaller one or a multiple of that, even where the two lattices match, so it usually meets the face at many different sites. The work of adhesion is the work to part them, or twice the metal's surface energy if that is less. The contact angle follows from it by the Young–Dupré equation.", "method": "r²SCAN+rVV10 with PAW at 450 eV, in the DFT code. The learned potential PET-MAD searched for the face's reconstruction and the film's placing, and DFT relaxed the lowest that it found, with the ceramic's lower half held and the film's outer layers rigid. There is no dipole correction. Each material's crystal and surface energy, and an insulator's band edges, were calculated once beforehand, and aren't among this design's timed runs.", "check_against_measurements": {"summary": "The work of adhesion was compared with published wetting, mostly read at second hand (Harding 1970, Ogino 1973, Li 1992, Gladkikh 2015, and others). Nearly all is of liquid drops, whose works were divided by 0.78, the median ratio of the liquids' measured tensions to the calculated surface energies. On 46 pairs, changes were 0.73 J/m² off, against 0.84 for predicting none, but changes of substrate alone were no better than predicting none, and Fe, Co and Ni on silica came out about 1 J/m² too low. So the least change is supported only for a change of metal. A single contact angle, fitted to all pairs, does better, at 0.60. Pairs that reacted in the laboratory were left out, though some are allowed here, such as Ti on MgO. The angle was not scored, and the height and the barrier are unchecked. Three pairs that were found later, on Y₂O₃ and BaTiO₃, were missed by 0.4 to 0.6 J/m², and leave those figures nearly as they are. Only 16 of the listed crystals were compared, so the rest are unchecked, as are films of Sb, Bi and compounds.", "properties": {"work of adhesion": {"bar": "missed, with an error in a change of 0.73 J/m² where at most 0.45 was allowed, and 73% of signs right where 80% were needed", "least_change_taken_as_resolved": "0.8 J/m²"}}, "failed": {"a work of adhesion's change between two substrates": "an error in a change of 0.68 J/m², against a bar of 0.45 and 0.60 for predicting no change"}}, "warnings": ["A barrier below about 1 eV may be no barrier at all, since r²SCAN's Fermi level stops near its own conduction edge, which lies up to 0.8 eV below HSE06's.", "There is no Hubbard U, and no spin unless the metal is a magnet, so electrons that pass to the oxide's cations are poorly described."], "work_of_adhesion_J_per_m2": 1.37, "work_to_part_J_per_m2": 1.37, "work_to_part_before_sides_relax_J_per_m2": 1.75, "work_to_part_by_PET_MAD_J_per_m2": 0.99, "given_back_as_sides_relax_J_per_m2": {"film": 0.11, "ceramic": 0.27}, "contact_angle_degrees": 126, "metal_surface_energy_J_per_m2": 3.37, "ceramic_surface_energy_mean_of_both_faces_J_per_m2": 1.03, "first_layer_above_highest_ceramic_atom_angstrom": 1.93, "first_layer_to_nearest_ceramic_atom": {"Mo–O": {"least_angstrom": 2.11, "mean_angstrom": 2.55, "film_atoms": 8, "film_atoms_near_the_least": 6, "near_means_within_angstrom": 0.35}, "Mo–Y": {"least_angstrom": 3.15, "mean_angstrom": 3.49, "film_atoms": 8, "film_atoms_near_the_least": 6, "near_means_within_angstrom": 0.35}, "Mo–Ta": {"least_angstrom": 3.5, "mean_angstrom": 3.85, "film_atoms": 8, "film_atoms_near_the_least": 4, "near_means_within_angstrom": 0.35}}, "in_the_top_angstrom_of_a_cell_of_the_bare_face": "2 O and 1 Y", "area_angstrom2": 53.7, "film_principal_strains": [-0.0051, -0.0351], "angle_as_laid_between_film_shortest_in_plane_bond_and_face_shortest_repeat_degrees": 14.1, "k_mesh": [5, 3, 1], "electron_barrier_with_HSE06_edges_eV": 0.86, "ceramic_HSE06_gap_on_its_mesh_eV": 5.75, "barrier_range_over_the_middle_atoms_eV": 0.26, "barrier_definition": "The bulk's HSE06 conduction edge, lined up on the electrostatic potential at the slab's middle atoms, less the slab's r²SCAN+rVV10 Fermi level. The range is the span of those atoms' line-ups. That span is between single sites of a thin, relaxed slab, and isn't the mean's error. In 173 test designs the innermost atoms alone moved the mean by at most about 0.25 eV.", "bulk_HSE06_and_r2SCAN_edges_seconds_on_16_CPUs": 59, "crystals": ["YTaO₄ is indexed in P2/c, with a = 5.103 Å, b = 5.430 Å, c = 5.291 Å, β = 96.4°, as DFT relaxed it. It started from the Crystallography Open Database's entry 1535553, which PET-MAD relaxed first."], "structure_relaxed_by_PET_MAD": {"cell_angstrom": [[-5.291, 0.0, 0.0], [1.143, -10.141, 0.0], [0.0, 0.0, 29.825]], "elements": ["O", "O", "O", "O", "Y", "Y", "Ta", "Ta", "O", "O", "O", "O", "O", "O", "O", "O", "Ta", "Ta", "Y", "Y", "O", "O", "O", "O", "O", "O", "O", "O", "Y", "Y", "Ta", "Ta", "O", "O", "O", "O", "O", "O", "O", "O", "Ta", "Ta", "Y", "Y", "O", "O", "O", "O", "Mo", "Mo", "Mo", "Mo", "Mo", "Mo", "Mo", "Mo", "Mo", "Mo", "Mo", "Mo", "Mo", "Mo", "Mo", "Mo", "Mo", "Mo", "Mo", "Mo", "Mo", "Mo", "Mo", "Mo", "Mo", "Mo", "Mo", "Mo", "Mo", "Mo", "Mo", "Mo"], "positions_angstrom": [[-2.006, -3.627, 5.5], [-1.434, -8.698, 5.5], [-0.068, -1.444, 5.5], [0.503, -6.514, 5.5], [-3.397, -5.071, 6.436], [-3.968, -0.0, 6.436], [-1.037, -2.536, 6.614], [-0.466, -7.606, 6.614], [0.355, -3.753, 7.355], [0.927, -8.824, 7.355], [-2.429, -1.318, 7.354], [-1.858, -6.388, 7.354], [-5.092, -1.368, 8.155], [-4.52, -6.439, 8.155], [-2.273, -3.702, 8.156], [-1.702, -8.773, 8.156], [-3.683, -2.535, 8.85], [-3.111, -7.606, 8.85], [-0.751, -5.071, 9.198], [-1.323, -0.0, 9.198], [-3.02, -1.277, 10.042], [-2.448, -6.348, 10.042], [-4.345, -3.794, 10.042], [-3.774, -8.864, 10.042], [-1.685, -3.801, 11.053], [-1.126, -8.878, 10.962], [-0.383, -1.277, 11.054], [0.197, -6.341, 10.956], [-3.413, -5.066, 11.742], [-3.945, -0.016, 11.749], [-1.03, -2.542, 12.227], [-0.459, -7.609, 12.121], [0.41, -3.684, 12.984], [0.969, -8.779, 12.858], [-2.461, -1.39, 12.986], [-1.886, -6.44, 12.854], [-5.057, -1.325, 13.718], [-4.525, -6.388, 13.575], [-2.276, -3.743, 13.721], [-1.682, -8.828, 13.59], [-3.671, -2.538, 14.392], [-3.103, -7.606, 14.181], [-0.752, -5.092, 14.687], [-1.298, 0.017, 14.685], [-2.858, -1.404, 15.702], [-2.301, -6.507, 15.468], [-4.458, -3.701, 15.696], [-3.921, -8.687, 15.474], [-2.2, -6.334, 17.522], [-4.873, -6.349, 17.786], [-3.96, -8.891, 17.526], [-3.065, -11.319, 17.577], [-1.951, -14.042, 17.578], [-1.288, -8.872, 17.788], [-5.672, -11.468, 17.534], [-4.635, -13.891, 17.534], [-1.366, -5.052, 19.834], [-3.991, -5.061, 19.804], [-3.072, -7.606, 19.842], [-2.153, -10.153, 19.807], [-1.18, -12.686, 19.763], [-5.717, -7.608, 19.845], [-4.779, -10.164, 19.831], [-3.825, -12.669, 19.764], [-2.225, -6.342, 22.102], [-4.87, -6.342, 22.102], [-3.923, -8.877, 22.102], [-2.976, -11.412, 22.102], [-2.029, -13.948, 22.102], [-1.278, -8.877, 22.102], [-5.622, -11.412, 22.102], [-4.674, -13.948, 22.102], [-1.375, -5.074, 24.325], [-4.021, -5.074, 24.325], [-3.074, -7.609, 24.325], [-2.127, -10.145, 24.325], [-1.18, -12.68, 24.325], [-5.719, -7.609, 24.325], [-4.772, -10.145, 24.325], [-3.825, -12.68, 24.325]]}, "structure_relaxed_by_DFT": {"cell_angstrom": [[-5.291, 0.0, 0.0], [1.143, -10.141, 0.0], [0.0, 0.0, 29.825]], "elements": ["O", "O", "O", "O", "Y", "Y", "Ta", "Ta", "O", "O", "O", "O", "O", "O", "O", "O", "Ta", "Ta", "Y", "Y", "O", "O", "O", "O", "O", "O", "O", "O", "Y", "Y", "Ta", "Ta", "O", "O", "O", "O", "O", "O", "O", "O", "Ta", "Ta", "Y", "Y", "O", "O", "O", "O", "Mo", "Mo", "Mo", "Mo", "Mo", "Mo", "Mo", "Mo", "Mo", "Mo", "Mo", "Mo", "Mo", "Mo", "Mo", "Mo", "Mo", "Mo", "Mo", "Mo", "Mo", "Mo", "Mo", "Mo", "Mo", "Mo", "Mo", "Mo", "Mo", "Mo", "Mo", "Mo"], "positions_angstrom": [[-2.006, -3.627, 5.5], [-1.434, -8.698, 5.5], [-0.068, -1.444, 5.5], [0.503, -6.514, 5.5], [-3.397, -5.071, 6.436], [-3.968, -0.0, 6.436], [-1.037, -2.536, 6.614], [-0.466, -7.606, 6.614], [0.355, -3.753, 7.355], [0.927, -8.824, 7.355], [-2.429, -1.318, 7.354], [-1.858, -6.388, 7.354], [-5.092, -1.368, 8.155], [-4.52, -6.439, 8.155], [-2.273, -3.702, 8.156], [-1.702, -8.773, 8.156], [-3.683, -2.535, 8.85], [-3.111, -7.606, 8.85], [-0.751, -5.071, 9.198], [-1.323, -0.0, 9.198], [-3.02, -1.277, 10.042], [-2.448, -6.348, 10.042], [-4.345, -3.794, 10.042], [-3.774, -8.864, 10.042], [-1.69, -3.79, 11.009], [-1.131, -8.878, 10.928], [-0.381, -1.276, 11.009], [0.203, -6.332, 10.926], [-3.416, -5.047, 11.78], [-3.945, -0.021, 11.781], [-1.035, -2.534, 12.22], [-0.462, -7.605, 12.111], [0.397, -3.691, 12.934], [0.988, -8.764, 12.786], [-2.464, -1.374, 12.936], [-1.91, -6.442, 12.787], [-5.082, -1.334, 13.661], [-4.572, -6.404, 13.551], [-2.273, -3.732, 13.659], [-1.642, -8.801, 13.557], [-3.679, -2.534, 14.374], [-3.107, -7.601, 14.153], [-0.763, -5.086, 14.682], [-1.302, 0.018, 14.686], [-2.839, -1.413, 15.652], [-2.379, -6.431, 15.399], [-4.484, -3.685, 15.646], [-3.848, -8.764, 15.395], [-2.201, -6.357, 17.496], [-4.902, -6.355, 17.723], [-3.953, -8.874, 17.499], [-3.044, -11.339, 17.572], [-1.967, -14.021, 17.578], [-1.26, -8.866, 17.723], [-5.666, -11.461, 17.529], [-4.635, -13.901, 17.527], [-1.376, -5.065, 19.808], [-3.999, -5.071, 19.79], [-3.075, -7.609, 19.829], [-2.151, -10.148, 19.792], [-1.176, -12.685, 19.759], [-5.72, -7.61, 19.812], [-4.775, -10.154, 19.814], [-3.835, -12.674, 19.759], [-2.225, -6.341, 22.058], [-4.87, -6.341, 22.058], [-3.923, -8.876, 22.058], [-2.976, -11.412, 22.058], [-2.029, -13.947, 22.058], [-1.278, -8.876, 22.058], [-5.622, -11.412, 22.058], [-4.675, -13.947, 22.058], [-1.376, -5.074, 24.281], [-4.021, -5.074, 24.281], [-3.074, -7.609, 24.281], [-2.127, -10.144, 24.281], [-1.18, -12.679, 24.281], [-5.72, -7.609, 24.281], [-4.772, -10.144, 24.281], [-3.825, -12.679, 24.281]]}, "run_times": ["search of a film's placings with PET-MAD (80 atoms): 51 s on 16 vCPUs (AMD EPYC).", "r²SCAN+rVV10 relaxation of a slab, 5 runs (32 to 80 atoms): 56 to 266 s each on 16 vCPUs (AMD EPYC, Intel Xeon).", "r²SCAN+rVV10 levels of a slab (80 atoms): 66 s on 16 vCPUs (AMD EPYC)."]}